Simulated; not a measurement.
{"formula": "Bi2CuSbSe5", "space_group": "Cmc2_1", "property": "spin–orbit splittings at the band edges", "method": {"name": "r²SCAN with spin–orbit coupling", "program": "dft", "known_error": "In our tests on 11 semiconductors with no atom heavier than tellurium, r²SCAN's split-off energies were typically 5% under the measured ones (in Carrier and Wei, arXiv:cond-mat/0403409), while its gaps are usually too narrow, and its spin splittings have had only one test against measurement (Sakano et al., arXiv:1205.3005)."}, "notes": ["The bands, and so the gap, were made self-consistent with spin–orbit coupling, with no atom moved.", "The ground state's gap with the coupling is from another run, whose band edges were sought in another way.", "Coordinates of k are in the reciprocal axes of the conventional cell.", "The remaining notes are on the crystal's structure and ground state.", "The ground state's band edges weren't searched for again with spin–orbit coupling, so its gap with that may be too wide. The ground state's two gaps alone don't show whether spin–orbit coupling has inverted the bands.", "r²SCAN+rVV10 puts Cu's and Ag's filled d levels too high, so such a compound's gap is typically 0.6 to 1.1 eV too narrow, and can close.", "With spin–orbit coupling a gap in r²SCAN+rVV10 is usually too narrow, unless the bands are inverted, so it needn't be nearer the real one than the gap without."], "caution": "Some of these results are doubtful; see the notes after them.", "values": {"r²SCAN_gap_without_the_coupling_eV": 0.45, "r²SCAN_gap_with_the_coupling_eV": 0.08, "valence_top_at": "near k = (0.01, 0.07, 0)", "conduction_bottom_at": "near k = (0, 0.33, 0)", "valence_spin_splitting_meV": 14, "valence_spin_splitting_coefficient_α_eV_Å": 0.27, "conduction_spin_splitting_meV": 310, "conduction_spin_splitting_coefficient_α_eV_Å": 1.2}, "structure": {"cell": {"a": 4.045, "b": 17.986, "c": 12.804}, "sites": [["Bi", "4a", 0, 0.0877, 0], ["Bi", "4a", 0, 0.1144, 0.3955], ["Cu", "4a", 0, 0.4275, 0.2007], ["Sb", "4a", 0, 0.2262, 0.6425], ["Se", "4a", 0, 0.049, 0.5994], ["Se", "4a", 0, 0.2871, 0.9619], ["Se", "4a", 0, 0.3008, 0.2754], ["Se", "4a", 0, 0.3734, 0.658], ["Se", "4a", 0, 0.4882, 0.3681]], "relaxed_in": "r²SCAN+rVV10", "starting_structure": "a calculated one from the Alexandria database"}, "ground_state": {"method": "r²SCAN+rVV10", "program": "dft", "energy_above_hull_meV_per_atom": 47, "magnetic_order": "none"}, "notes_on_the_results": {"notes": ["In so narrow a gap the coupling may have inverted the bands, which this calculation doesn't check.", "r²SCAN's gap with the coupling, 0.08 eV, is well under HSE06's with spin–orbit coupling, 0.22, which can make the spin splittings many times too large.", "Without the coupling, neither edge is a threefold level that lies clear of the other bands, so no split-off energy is given.", "Spins at the valence edge: the band's two branches lie 14 meV apart. The edge lies 0.032 Å⁻¹ from Γ, where time reversal makes them meet, and 2.1 meV higher than the band there. Near Γ they part by 2αk, with a linear coefficient α of 0.27 eV Å along [1 0 0], 0.14 along [0 1 0], and next to nothing at right angles to both. The spins turn the opposite way to k as k goes round the point, in Dresselhaus's pattern. Their component along any one axis makes up at most 77% of their squared length, with each direction of k weighted by its splitting squared. Rashba's pattern makes up 8% of the spins' squared length, with the same weights.", "Spins at the conduction edge: the band's two branches lie 308 meV apart. The edge lies 0.116 Å⁻¹ from Γ, where time reversal makes them meet, and 54 meV lower than the band there. Near Γ they part by 2αk, with a linear coefficient α of 1.16 eV Å along [0 1 0], 0.25 along [1 0 0], and next to nothing at right angles to both. The spins keep mostly to one axis, along [1 0 0]. Their component along it makes up 100% of their squared length, with each direction of k weighted by its splitting squared. But the spin–orbit field that splits the branches keeps less to one axis than the spins do, since they follow it more fully along some axes than along others. The field's share, which is the largest α² over the sum of α² along α's three principal axes, is 95%, and counts as the overall share. Rashba's pattern makes up 56% of the spins' squared length, with the same weights."]}, "run_times": {"this_property": ["r²SCAN single point (18 atoms, 20 k-points): 19 s on 4 vCPUs (AMD EPYC).", "r²SCAN single point (18 atoms, 120 k-points): 22 s on 16 vCPUs (Intel Xeon).", "r²SCAN single point with band energies (18 atoms, 81 k-points, bands at 69 k-points): 36 s on 16 vCPUs (AMD EPYC).", "r²SCAN single point with band energies (18 atoms, 81 k-points, bands at 4 k-points): 39 s on 4 vCPUs (AMD EPYC).", "r²SCAN+SOC single point with band energies (18 atoms, 40 k-points, with a search for the band edges over many further k-points): 3.2 min on 16 vCPUs (AMD EPYC).", "Together these used 70 vCPU-minutes."]}}